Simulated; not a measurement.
{"formula": "Ca2CuF6", "space_group": "P4_2/mnm", "property": "a calculation that gave no result", "of": {"calculation": "magnetocrystalline anisotropy", "settings": {"functional": "r2SCAN", "self-consistent": true}}, "method": {"name": "magnetocrystalline anisotropy, for the crystal as relaxed in r²SCAN+U (U = 3 eV on Cu)", "program": "dft"}, "notes": ["The remaining notes are on the crystal's structure and ground state.", "In our tests on five chlorides and bromides, the gap in r²SCAN with a U was up to 1.5 eV too narrow. We have tested no fluoride, whose gap may be several eV too narrow.", "r²SCAN+U can choose the wrong magnetic order, or give one to a crystal that really has none."], "caution": "The crystal's structure or ground state is in some doubt; see the notes after the results.", "structure": {"cell": {"a": 4.96, "c": 10.343}, "sites": [["Ca", "4e", 0, 0, 0.334], ["Cu", "2a", 0, 0, 0], ["F", "4f", 0.2761, 0.2761, 0], ["F", "8j", 0.3128, 0.3128, 0.3424]], "relaxed_in": "r²SCAN+U (U = 3 eV on Cu)", "starting_structure": "a calculated one from the Alexandria database"}, "ground_state": {"method": "r²SCAN+U", "program": "dft", "energy_above_hull_meV_per_atom": 95, "magnetic_order": "ferromagnetic", "kind_of_order_is_decided_in_this_method": false}, "notes_on_the_results": {"notes": ["The anisotropy is not settled, since in a self-consistent run the spins cant by 43°, so that the order is no longer collinear. The finest k-mesh has 75 points, with a smearing of 0.05 eV.", "The remaining notes are on the crystal's structure and ground state.", "Another structure of this formula, one built by analogy with a form of Sr₂CuF₆, in space group Cmce, lies 91 meV per atom below the crystal.", "The magnetic order is undecided, since the lowest states are too close to rank with confidence.", "The gap depends on the order: in r²SCAN+U and on the same k-points, another state, with opposed spins and no net moment, has a gap that is 0.11 eV wider."]}, "run_times": {"this_calculation": ["r²SCAN single point with force-theorem magnetic anisotropy, stopped by an error (18 atoms, 75 k-points, spin-polarised): 19 s on 16 vCPUs (AMD EPYC).", "r²SCAN single point (18 atoms, 75 k-points, spin-polarised): 27 s on 4 vCPUs (AMD EPYC).", "pymatgen, Ewald sums of magnetic dipoles: 1 s on 4 vCPUs (Intel Xeon).", "r²SCAN+SOC single point, 4 runs (18 atoms, 75 k-points): 37 s to 16 min each on 16 vCPUs (AMD EPYC), summing to 19 min.", "Together these used 5.2 vCPU-hours."]}}